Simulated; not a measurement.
{"property": "capture of carriers at a defect's level", "host": "Hf₀.₅Zr₀.₅O₂ in hafnia's polar orthorhombic form, with Hf and Zr in alternate (001) planes", "formula": "HfZrO4", "space_group": "Pc", "defect": "La on a site of Hf next to Y on a site of Zr", "symbol": "La_Hf–Y_Zr", "level": "(+1/0)", "series": ["Capture at the levels of La_Hf–Y_Zr in Hf₀.₅Zr₀.₅O₂ in hafnia's polar orthorhombic form, with Hf and Zr in alternate (001) planes", "Capture at the (+1/0) level of La_Hf in Hf₀.₅Zr₀.₅O₂ in hafnia's polar orthorhombic form, with Hf and Zr in alternate (001) planes, alone and with a neighbouring defect", "Capture at the (+1/0) level of Y_Zr in Hf₀.₅Zr₀.₅O₂ in hafnia's polar orthorhombic form, with Hf and Zr in alternate (001) planes, alone and with a neighbouring defect"], "method": "Every value is calculated by DFT, and not measured, in our plane-wave PAW DFT code. Each is under its method's name: the screened hybrid HSE06; DD-r²SCAN, which is r²SCAN with a share of 1/ε∞ = 0.205 of unscreened exact exchange; the middle-range hybrid HISS; or plain r²SCAN, whose gap is too narrow. The cell has 144 sites, on r²SCAN's lattice, with one mean-value k-point and smooth cutoffs centred on 510 eV (HSE06 and HISS) and 540 eV (DD-r²SCAN and r²SCAN). Each charge's start came from a search of many sites, shapes and spins in r²SCAN and HSE06, on an earlier build. HSE06 relaxed those starts. To find two states that a downhill path joins, one charge's structure is then given the other charge and relaxed. Each method relaxed both states at those spins, and followed each along the line through the minima, with closed shells kept unpolarised. Lower electronic states were searched for at both minima's structures, and not at the other points. The points take a looser SCF tolerance than the default, which moved a test's energy by under 0.2 meV. Where the carrier leaves its orbital on the defect, the difference of the two curves is extended as a straight line. Levels have Kumagai and Oba's correction (Phys. Rev. B 89, 195205), and count from that method's own band edges. The ions beyond the cell are added, as a second vibration that a point charge displaces, to the relaxation energies, Huang–Rhys factors, light, barriers and cross-sections. Cross-sections follow Alkauskas, Yan and Van de Walle (Phys. Rev. B 90, 075202), on each method's anharmonic curves. All take HSE06's electron–phonon coupling with the bands within 26 meV of the edge, uncorrected for the cell's charge, and a point charge's Sommerfeld factor at HSE06's harmonic mean mass. That analysis is by our own code. There is no spin–orbit coupling, dispersion term, vibrational entropy or narrowing of the gap by vibrations.", "lab_check": {"result": "This kind missed most of the marks that were set before it was compared with measurements. Only its levels passed. The figures are HSE06's, mostly for Si, Ge and GaN, and no gate oxide or silicon nitride was checked.", "levels": "Passed in HSE06 and DD-r²SCAN, and missed in the other two. 55 of 57 were found, and missed by 0.13 eV on average (10% of the gap), and by up to 0.67. DD-r²SCAN's missed by 0.13, HISS's by 0.18 and r²SCAN's by 0.28. Differences within a host missed by 0.14 eV, which is 90% of their mean size, though those over 0.2 eV had the right sign in 93% of pairs. The only three in oxides (Ga₂O₃ and ZnO) were all about 0.4 eV too shallow (34 to 71% of their depth). HSE06's gaps of GaN and AlN are 8% too narrow, and the other hybrids' 5 to 16% too wide. Oxides' gaps may be further off.", "relaxation_energies": "Missed. 20 were too large by 0.17 eV on average (53% of the measured mean), as an offset and not a factor, and the other hybrids' were larger still. In GaN about 0.07 eV of that comes from how the measured ones are defined. Changes within a host were good to 28%, and those over 0.1 eV had the right sign in 96% of pairs. Ten phonon energies were 37% too low, largely as they leave out the ions beyond the cell.", "light": "Missed. All 16 energies were too low, by 0.45 eV on average (17%; DD-r²SCAN's missed by 12% and HISS's by 11%) and by up to 1.3 in ZnO, though changes over 0.2 eV within a host all had the right sign. Ten widths in GaN were within 11% on average, but their order was unreliable.", "cross_sections": "Missed badly. 30 of 44 got a value. The 16 that release under three times their relaxation energy were off by a median factor of 10, and by up to 10⁵. The other 14 were off by a median factor of about 6,000, and by up to 10¹⁰ or more, nearly all too low, as were all 7 at attractive centres.", "barriers": "Missed. The cross-sections' own had a value for only 11, which missed by 0.02 eV on average, or as much as their size. Of the 16 classical barriers on the curves, 8 were under 0.1 eV, and the rest were 0.12 to 2.3 eV. So a high barrier or a small cross-section here doesn't show that the real capture is slow."}, "known_error": "A random sample, of 69 levels of 25 defects, was repeated in HSE06 in a cell about twice as large, at one k-point. In gaps over 2 eV the levels moved by 0.3% of the gap on average, the relaxation energies by 1.5% of their mean and the barriers by 5% of theirs. In narrower gaps those were 1.3%, 7% and 27%, the last mostly in a few cases. Cross-sections typically moved under twofold, but at worst by over 10⁵ (in Ge). By the later, fuller set of those repeats, about one in nine distances between the minima, and one in seven Huang–Rhys factors, moved by 10% or more. Searching 26 crossings in all coordinates changed their barriers by about 20% of their mean, and lowered 5 by over 0.1 eV. In a small cell, VASP's HSE06 repeated 172 sums of the two relaxation energies to 0.3% of their mean in the wider gaps, and to 0.5% in the narrower. In one more it ended in another electronic state, and was 55% higher. A barrier that rests on an extended curve is rough. Searching 61 defects again, with three times the random moves, found a lower state at 7 of their 183 stable charges (4%).", "definitions": "Q is the mass-weighted distance along the straight line from the higher charge's minimum (x = 0) to the lower's (x = 1). A charge's relaxation energy is its energy at the other's structure above its own minimum. Its phonon energy is from the cell's curvature along Q about that minimum, and its Huang–Rhys factor counts the phonons in its relaxation. A barrier on the curves is the least classical energy at which the two states meet, with the carrier at its band's edge. Tunnelling or a crossing off the line can make a real activation energy far lower, and a repulsive centre's field adds to it. Marcus's is (released − λ)²/4λ, for the mean relaxation energy λ, where the two are within twofold. A capture is inverted if it releases more than the final charge's relaxation energy. Light's energies are vertical ones, between the level and that band's edge. They're given where they lie in the gap and both charges keep the carrier on the defect, and don't show that it glows. A width is at half height, for a Gaussian. It takes one vibration along the line for all those in the cell, and so is narrower than they would give wherever soft and stiff ones both take part. A cross-section is for direct capture by many phonons alone, into one final structure, and is the coefficient over √(3kT/m), with the density-of-states mass. It leaves out capture through excited or hydrogen-like states, other vibrations, Auger capture and light, so a real one can be far larger. The carrier is taken to be in its band, though many oxides trap holes by themselves. A host's atom between the sites, with an empty site beside it, has sometimes just swung aside by about 1 Å, with its bonds whole. A small v is a vacancy.", "notes_with_values_in_HSE06_unless_they_name_another_method": ["In this host HSE06 traps a hole with no defect, about 0.35 eV from its band's edge. So a defect binds one only by as much as its level is deeper than that.", "Some of these results are doubtful; see the notes after them."], "band_gap_eV": {"HSE06": 5.62, "DD-r²SCAN": 6.33, "HISS": 6.49, "r²SCAN": 4.47}, "level_above_valence_band_eV": {"HSE06": 0.58, "DD-r²SCAN": 0.97, "HISS": 1.04, "r²SCAN": 0.01}, "distance_between_the_minima_u½Å": {"HSE06": 3.29, "DD-r²SCAN": 3.38, "HISS": 3.48, "r²SCAN": 2.79}, "longest_move_of_an_atom_Å": {"HSE06": 0.26, "DD-r²SCAN": 0.22, "HISS": 0.19, "r²SCAN": 0.21}, "part_of_each_relaxation_energy_from_ions_beyond_the_cell_eV": 0.29, "states": [{"charge": 1, "net_spin_μB": 1, "structure_in_HSE06": "One La lies on a 7-fold site of Hf, with 8 O at 2.27 to 2.78 Å. One Y lies on a 7-fold site of Zr, with 7 O at 2.19 to 2.36 Å. Those two atoms are 3.83 Å apart. Of the host's other atoms, these have drawn together: O–O from 2.54 to 1.45 Å and Hf–O from 3.28 to 2.25 Å.", "relaxation_is_a_rough_one_from_an_extended_curve_in": "HSE06, DD-r²SCAN and r²SCAN", "relaxation_energy_eV": {"HSE06": 1.03, "DD-r²SCAN": 1.15, "HISS": 1.29, "r²SCAN": 0.66}, "phonon_energy_meV": {"HSE06": 26, "DD-r²SCAN": 26, "HISS": 27, "r²SCAN": 22}, "Huang_Rhys_factor": {"HSE06": 32.0, "DD-r²SCAN": 36.0, "HISS": 40.0, "r²SCAN": 21.0}}, {"charge": 0, "net_spin_μB": 0, "structure_in_HSE06": "One La lies on a 7-fold site of Hf, with 8 O at 2.27 to 2.76 Å. One Y lies on a 7-fold site of Zr, with 7 O at 2.19 to 2.35 Å. Those two atoms are 3.79 Å apart. Of the host's other atoms, these have drawn together: O–O from 2.54 to 1.45 Å and Hf–O from 3.28 to 2.25 Å.", "relaxation_energy_eV": {"HSE06": 1.4, "DD-r²SCAN": 1.39, "HISS": 1.46, "r²SCAN": 1.06}, "phonon_energy_meV": {"HSE06": 29, "DD-r²SCAN": 29, "HISS": 29, "r²SCAN": 28}, "Huang_Rhys_factor": {"HSE06": 42.0, "DD-r²SCAN": 42.0, "HISS": 44.0, "r²SCAN": 31.0}}], "electron_capture": {"reaction": "La_Hf–Y_Zr(+1) + e⁻ → La_Hf–Y_Zr(0)", "centre": "attractive", "energy_released_eV": {"HSE06": 5.04, "DD-r²SCAN": 5.37, "HISS": 5.45, "r²SCAN": 4.46}, "barrier_rests_on_an_extended_curve_in": "HSE06", "barrier_on_the_curves_eV": {"DD-r²SCAN": "over 2.5", "HISS": "over 2.5"}, "Marcus's_barrier_eV": {"HSE06": "over 2.5", "DD-r²SCAN": "over 2.5", "HISS": "over 2.5", "r²SCAN": "over 2.5"}, "emitted_light_eV": {"HSE06": 3.64, "DD-r²SCAN": 3.97, "HISS": 3.99, "r²SCAN": 3.4}, "its_width_at_0_K_eV": {"HSE06": 0.58, "DD-r²SCAN": 0.56, "HISS": 0.56, "r²SCAN": 0.55}, "doubts_on_the_cross_section": "In HSE06 the capture releases over three times its relaxation energy, where one vibration gives far too little, and other routes usually take over. An attractive centre often captures much faster through its hydrogen-like states.", "direct_multiphonon_cross_section_at_300_K_cm²": {"HSE06": "under 1e-24", "DD-r²SCAN": "under 1e-24", "HISS": "under 1e-24", "r²SCAN": "under 1e-24"}, "in_HSE06": {"coupling_eV_per_u½Å": 0.0066, "coupling_taken_at": "La_Hf–Y_Zr(+1)", "Sommerfeld_factor_at_300_K": 9.2}}, "hole_capture": {"reaction": "La_Hf–Y_Zr(0) + h⁺ → La_Hf–Y_Zr(+1)", "centre": "neutral", "energy_released_eV": {"HSE06": 0.58, "DD-r²SCAN": 0.97, "HISS": 1.04, "r²SCAN": 0.01}, "barrier_rests_on_an_extended_curve_in": "HSE06, DD-r²SCAN and r²SCAN", "barrier_on_the_curves_eV": {"HSE06": 0.06, "DD-r²SCAN": 0.01, "HISS": 0.02}, "Marcus's_barrier_eV": {"HSE06": 0.08, "DD-r²SCAN": 0.02, "HISS": 0.02, "r²SCAN": 0.21}, "absorbed_light_that_frees_the_carrier_eV": {"HSE06": 1.98, "DD-r²SCAN": 2.36, "HISS": 2.5, "r²SCAN": 1.07}, "doubts_on_the_cross_section": "A value over 1.7e-14 cm² passes what s-wave scattering allows at 300 K, so it only shows that the capture is very fast.", "direct_multiphonon_cross_section_at_300_K_cm²": {"HSE06": 7.1e-15, "DD-r²SCAN": 4.6e-14, "HISS": 3.7e-14, "r²SCAN": 5.2e-17}, "its_range_among_the_hybrids_in_decades": 0.8, "in_HSE06": {"coupling_eV_per_u½Å": 0.042, "coupling_taken_at": "La_Hf–Y_Zr(+1)", "Sommerfeld_factor_at_300_K": 1.0, "coefficient_at_300_K_cm³_per_s": 5.2e-08, "cross_section_cm²": {"150 K": 5.7e-15, "450 K": 8e-15}, "its_activation_energy_near_300_K_eV": 0.01}}, "agreement_between_methods": {"the_level_lies": {"in the gap's lower half": "HSE06, DD-r²SCAN, HISS and r²SCAN"}, "the_lower_barrier_on_the_curves_is": {"the hole's": "HSE06, DD-r²SCAN, HISS and r²SCAN"}, "the_electron's_capture_is": {"inverted": "HSE06, DD-r²SCAN, HISS and r²SCAN"}, "the_hole's_capture_is": {"not inverted": "HSE06, DD-r²SCAN, HISS and r²SCAN"}, "range_of_λ_among_the_hybrids_as_percent_of_its_mean": 13}, "atoms_in_HSE06": {"orbital_that_takes_the_carrier": "By Löwdin's projections at x = 0.5 and one k-point, which can make like atoms differ, it has 51% on O15 (mostly p), 23% on O12 (mostly p) and 6% on O16 (mostly p), and 14% on the half of the atoms that is furthest from the defect.", "bonds_and_near_distances_that_change_most_Å_from_+1_to_0": ["O12–O15 2.34 → 2.68", "Zr1–O15 2.282 → 2.142", "O12–La1 2.463 → 2.330", "O13–La1 3.310 → 3.421", "Hf2–O15 2.138 → 2.040", "Hf2–O17 2.134 → 2.222", "O14–Hf1 2.216 → 2.292"], "columns": "atom | place at x = 0, in Å from the defect's middle | move to x = 1, in Å | moments at x = 0 and 1, in μB | Bader charges likewise", "nearest_atoms": ["La1 | 1.42 0.12 -1.28 | -0.05 0.01 0.02 | 0.02 0.00 | 2.20 2.20", "Y1 | -1.42 -0.12 1.28 | 0.00 0.00 0.01 | 0.00 0.00 | 2.27 2.27", "O1 | 0.01 -1.15 2.59 | 0.00 0.01 0.01 | 0.00 0.00 | -1.39 -1.40", "O2 | -0.32 1.50 0.28 | 0.00 0.00 0.01 | 0.00 0.00 | -1.39 -1.40", "O3 | -2.09 0.97 3.13 | 0.02 -0.01 0.02 | 0.00 0.00 | -1.39 -1.39", "O4 | -2.60 -1.49 -0.08 | 0.00 0.00 0.00 | 0.00 0.00 | -1.41 -1.41", "O5 | 0.12 -1.25 -0.02 | -0.02 -0.02 0.03 | 0.01 0.00 | -1.36 -1.37", "O6 | -2.74 -1.51 2.57 | 0.00 0.01 0.00 | 0.00 0.00 | -1.40 -1.40", "O7 | 2.17 1.03 0.73 | -0.02 -0.02 0.04 | 0.00 0.00 | -1.34 -1.34", "O8 | -3.02 1.22 0.20 | 0.01 0.00 0.00 | 0.00 0.00 | -1.41 -1.41", "O9 | -0.16 -1.15 -2.65 | -0.02 -0.02 0.00 | 0.00 0.00 | -1.38 -1.38", "O10 | 2.67 -1.49 -2.62 | -0.03 -0.02 0.01 | 0.00 0.00 | -1.38 -1.38", "O11 | 2.81 -1.42 0.01 | -0.01 -0.01 0.01 | 0.00 0.00 | -1.36 -1.37", "O12 | 3.57 1.00 -2.08 | -0.25 0.04 -0.06 | 0.28 0.00 | -1.20 -1.37", "O13 | 2.04 0.89 -4.44 | -0.01 0.02 -0.09 | 0.00 0.00 | -1.37 -1.36", "Hf1 | 4.16 2.75 -1.25 | 0.04 -0.11 -0.07 | -0.01 0.00 | 2.76 2.76", "O14 | 2.57 3.56 -2.57 | -0.01 0.05 -0.04 | 0.00 0.00 | -1.39 -1.39", "O15 | 5.85 1.55 -2.03 | 0.10 0.08 0.01 | 0.60 0.00 | -0.99 -1.38", "Hf2 | 6.83 -0.20 -1.28 | -0.04 0.11 -0.03 | 0.00 0.00 | 2.78 2.78", "Zr1 | 6.47 2.64 -3.94 | 0.00 -0.04 0.08 | 0.00 0.00 | 2.74 2.74", "O16 | 8.45 0.93 -2.06 | 0.08 -0.02 0.00 | 0.04 0.00 | -1.36 -1.38", "O17 | 8.06 -1.44 -0.06 | 0.00 0.02 -0.01 | 0.00 0.00 | -1.38 -1.38"]}, "curves_in_HSE06": {"columns": "x | Q in u½Å | the cell's energy in eV above its own minimum, of La_Hf–Y_Zr(+1) | of La_Hf–Y_Zr(0). Brackets mark a point that the curve leaves out, as one charge's electrons are changing their state there or before it, and a dash one that wasn't obtained.", "points": ["-1.55 | -5.10 | 2.626 | (7.675)", "-1.17 | -3.84 | 1.420 | 5.515", "-0.79 | -2.59 | 0.617 | 3.685", "-0.41 | -1.33 | 0.156 | 2.234", "0.00 | 0.00 | 0.000 | 1.115", "0.25 | 0.82 | 0.054 | 0.622", "0.50 | 1.64 | 0.206 | 0.275", "0.75 | 2.47 | 0.431 | 0.068", "1.00 | 3.29 | (0.623) | 0.000", "1.36 | 4.46 | (0.746) | 0.139", "1.74 | 5.73 | (1.177) | 0.600", "2.13 | 7.01 | (1.944) | 1.403", "2.54 | 8.35 | (3.109) | 2.604"]}, "host_crystal": {"primitive_cell_Å": ["0.0000 5.0511 0.0000", "-0.0077 0.0000 5.0781", "5.2654 0.0000 -0.0080"], "supercell_matrix": [[-2, 1, -1], [1, -2, -1], [-1, -2, 1]], "nearest_image_Å": 12.5, "means_over_directions_in_r²SCAN": {"optical_permittivity": 4.88, "static_permittivity": 23.6, "mean_longitudinal_optical_phonon_meV": 83}, "masses_of_one_band_and_valley_in_HSE06": {"electron": {"density_of_states": 1.8, "harmonic_mean": 1.8}, "hole": {"density_of_states": 2.5, "harmonic_mean": 1.7}}}, "notes_on_the_results": {"notes_with_values_in_HSE06_unless_they_name_another_method": ["The search for starts, in HSE06 or r²SCAN, met a state well under its own lowest La_Hf–Y_Zr(+1), at this charge or another, in which the host had rearranged further or another defect had formed. That state wasn't taken as a start.", "With no defect, this host traps two holes in HSE06 as an O–O bond, and this level is little deeper than that, if at all. "]}, "run_times": ["HSE06 relaxation and search for lower electronic states in our DFT code, 3 runs (144 atoms): 29 to 43 s each on one H100.", "HSE06 in our DFT code: both charges' relaxations, the points of both curves, and the searches for lower electronic states (144 atoms): 252 s on one H100.", "HSE06 relaxation of the perfect supercell, and band edges in the primitive cell, in our DFT code (144 atoms): 24 s on one H200.", "HSE06 electron–phonon couplings with the band edges in our DFT code (144 atoms): 117 s on one H100.", "DD-r²SCAN in our DFT code: both charges' relaxations, the points of both curves, and the searches for lower electronic states (144 atoms): 289 s on one H100.", "DD-r²SCAN relaxation of the perfect supercell, and band edges in the primitive cell, in our DFT code (144 atoms): 24 s on one H200.", "HISS in our DFT code: both charges' relaxations, the points of both curves, and the searches for lower electronic states (144 atoms): 333 s on one H100.", "HISS relaxation of the perfect supercell, and band edges in the primitive cell, in our DFT code (144 atoms): 34 s on one H200.", "r²SCAN in our DFT code: both charges' relaxations, the points of both curves, and the searches for lower electronic states (144 atoms): 911 s on 32 vCPUs (Intel Xeon 6975P-C).", "r²SCAN relaxation of the perfect supercell, and band edges in the primitive cell, in our DFT code (144 atoms): 17 s on 32 vCPUs (AMD EPYC)."]}